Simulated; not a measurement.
{"material": "amorphous Si₅₀Ti₂₅Zr₂₅ oxide", "nominal_atomic_percent": {"O": 66.67, "Si": 16.67, "Ti": 8.33, "Zr": 8.33}, "how_its_cells_were_made": "The learned potential PET-MAD-S 1.6 cooled 6 melts of about 100 atoms (starting temperature 3600 to 4300 K) at 79 to 95 K/ps, with its pressure corrected to DFT's, to 45% of their starting temperature, and then to 300 K in a few ps. VASP, in r²SCAN+rVV10 without spin, then relaxed each glass's atoms and volume at 0 K. Springs kept the hot anions from pairing. So fast a quench leaves more disorder than a real glass has, and the composition may really crystallise or unmix.", "cell": "Number 5 of 6. One cell's values scatter about the glass's.", "atoms_in_the_cell": {"O": 66, "Si": 16, "Ti": 8, "Zr": 9}, "structure": {"method": "A learned potential's quench, last relaxed in r²SCAN+rVV10 by our DFT code.", "cubic_cell_side_angstrom": 11.124, "positions_angstrom": {"O": [[0.29, 10.36, 2.35], [7.21, 3.61, 7.26], [10.38, 2.71, 8.28], [5.13, 7.83, 3.21], [10.2, 5.7, 4.19], [5.02, 3.15, 6.01], [2.54, 3.68, 1.62], [8.95, 6.06, 6.23], [4.59, 7.66, 0.48], [0.05, 7.46, 10.99], [4.84, 1.2, 4.09], [8.77, 9.97, 7.24], [6.21, 6.59, 9.52], [9.41, 9.38, 0.64], [0.11, 2.59, 2.08], [3.2, 9.3, 2.96], [11.0, 5.33, 1.54], [9.89, 8.02, 2.95], [6.67, 6.24, 1.82], [8.78, 4.73, 9.11], [6.88, 8.89, 1.1], [5.7, 5.43, 4.28], [3.2, 1.34, 6.78], [2.97, 0.13, 9.17], [1.08, 10.26, 10.78], [7.67, 10.01, 9.62], [7.59, 7.33, 3.78], [1.08, 7.88, 2.01], [2.43, 5.77, 7.0], [3.03, 4.06, 4.75], [6.55, 8.47, 7.72], [6.89, 2.27, 2.76], [3.0, 9.88, 6.82], [9.96, 1.15, 6.2], [2.3, 1.39, 0.3], [3.67, 10.28, 0.37], [4.54, 2.02, 1.63], [0.37, 5.61, 8.7], [4.55, 4.98, 0.61], [1.72, 3.34, 7.77], [2.12, 5.95, 0.4], [9.26, 1.53, 3.72], [0.66, 8.65, 7.46], [1.56, 8.0, 4.73], [0.95, 0.39, 7.55], [10.39, 3.61, 10.82], [8.7, 0.96, 1.27], [3.15, 6.04, 2.74], [2.39, 1.44, 2.99], [6.17, 0.87, 10.76], [8.94, 3.6, 1.92], [0.38, 10.54, 4.78], [6.03, 10.99, 2.1], [5.7, 5.89, 7.28], [5.99, 1.41, 7.86], [8.7, 6.49, 0.1], [10.14, 8.59, 5.28], [1.08, 2.03, 5.16], [7.33, 1.63, 5.59], [0.11, 4.49, 6.34], [8.34, 2.18, 9.77], [6.07, 3.84, 9.65], [9.1, 3.52, 5.29], [8.9, 7.83, 8.67], [3.83, 7.21, 5.38], [3.99, 7.72, 8.24]], "Si": [[8.88, 1.92, 5.3], [9.88, 4.88, 5.56], [2.52, 11.06, 10.7], [6.18, 6.62, 3.35], [2.62, 0.1, 7.6], [3.14, 5.15, 1.38], [5.57, 1.33, 2.68], [0.79, 6.58, 1.04], [6.32, 2.4, 6.61], [7.94, 9.11, 8.31], [10.46, 3.79, 1.32], [9.51, 3.26, 9.49], [8.43, 2.11, 2.35], [1.19, 4.87, 7.54], [2.93, 2.12, 1.59], [5.52, 7.3, 8.17]], "Ti": [[6.54, 2.0, 9.51], [6.92, 4.87, 8.5], [0.51, 2.17, 7.01], [0.28, 8.93, 3.78], [3.15, 7.65, 3.67], [9.2, 7.16, 4.7], [5.64, 6.34, 0.22], [0.1, 9.31, 0.82]], "Zr": [[2.47, 7.97, 6.87], [8.4, 7.68, 1.59], [7.58, 10.68, 0.35], [4.77, 9.35, 1.7], [9.9, 6.51, 9.61], [4.28, 5.19, 5.7], [10.66, 10.09, 6.66], [0.42, 1.1, 3.44], [3.3, 2.14, 4.98]]}}, "density": {"method": "The volume that VASP's r²SCAN+rVV10 gave after the learned potential's quench.", "known_error": "It was 4% from the measured density (root mean square) in 45 oxide glasses and dense films.", "g_per_cm3": 3.27}, "thermal_conductivity": {"method": "Calculated by the harmonic theory of Allen and Feldman, in r²SCAN+rVV10 without spin, by our plane-wave PAW DFT code. That relaxed the cell's atoms again at its volume, to 0.003 eV/Å, and found its force constants by perturbation theory, at 500 eV and Γ. They were interpolated to 4×4×4 wavevectors, with the long-ranged forces of the Born charges. A mode's diffusivity sums its couplings to the others by the heat flux, and we gave that sum's delta function a Gaussian's standard deviation of 1.3 meV, which is four spacings of the lower half of the modes. The modes have Bose–Einstein statistics, and the structure is frozen at every temperature. Anharmonicity, the long free paths of sound waves, any electrons' heat and a film's interfaces are left out.", "known_error": "It usually reads low, and it failed its check on films. For about 55 bulk oxide glasses at room temperature, it gave a median 0.8 of the measured value, and 0.65 to 1.1 for eight in ten. About a quarter of those were measured as diffusivities, which we multiplied by our own heat capacities. For 19 oxide and nitride films the median was 0.8 too, but that range was 0.5 to 1.6, and it predicted the changes between one laboratory's films no better than assuming none. In–Zn and In–Ga–Zn oxides read 0.45 to 0.75, and no oxide of Hf or Zr could be checked. Other temperatures are nearly unchecked, and the cold values can be much lower still, as Si₃N₄'s was at 100 K.", "at_300_k_w_per_m_k": 0.76, "along_x_y_and_z_at_300_k_w_per_m_k": [0.748, 0.806, 0.727], "by_temperature_w_per_m_k": {"100 K": 0.398, "150 K": 0.541, "200 K": 0.638, "250 K": 0.708, "300 K": 0.76, "400 K": 0.83, "500 K": 0.873, "600 K": 0.901}}, "dielectric_response": {"method": "Perturbation theory in r²SCAN+rVV10 by our DFT code, on a shifted 2×2×2 mesh, with the ions' part from the harmonic modes at Γ. One soft mode can dominate that part in a cell.", "known_error": "These weren't themselves checked against measurements. In 356 oxide cells both constants were a median 2% above those of a method in VASP, whose static constant erred by about 25% against measured oxides. That one was 1.6 to 1.8 times too high for five of nine films with much La or Zr, and only 0.4 to 0.6 of the four highest measured constants, those of Nb₂O₅, SrTa₂O₆, LaLuO₃ and a bismuth borate.", "electronic_dielectric_constant": 3.2, "static_dielectric_constant": 8.81, "mean_born_charges_e": {"O": -2.02, "Si": 3.57, "Ti": 4.08, "Zr": 4.84}}, "run_times": ["r²SCAN+rVV10 relaxation, perturbation theory with a field and Allen–Feldman sums in our DFT code (99 atoms): 571 s on 16 vCPUs (AMD EPYC)."]}